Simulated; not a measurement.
{"molecule": "InH(NMe2)", "what": "The cross section and rate for the ionisation of (dimethylamido)hydridoindium by electrons, with its polarisability, in the gas", "formula": "C2H7InN", "ligands": {"NMe2": "dimethylamido"}, "about": "Each species is calculated as one molecule in vacuum, in its lowest form found. Molecules are chosen to fill series, and some have never been made.", "series": ["The ions of MH(NMe2), in the gas", "The ions of In(NMe2)X, in the gas", "The ions of InHX, in the gas", "The ions of InHₙ(NMe2), in the gas", "The ions of InH₂₋ₙ(NMe2)ₙ, in the gas", "The ions of InH(NMe2)ₙ, in the gas"], "method": {"structure": "The lowest form found of the neutral, a doublet, from starts that the learned potential OrbMol-v2 proposed. It was relaxed in ωB97X-D3(BJ), in PySCF.", "cross_section": "The binary-encounter-Bethe (BEB) model of Kim and Rudd (Phys. Rev. A 50, 3954), a formula with no fitted constant, on the binding and kinetic energies of Hartree–Fock orbitals from PySCF 2.15.1. Those are in def2-TZVP. The level with the largest share (100%) of the orbital that ωB97X-D3(BJ)'s ion lacks is moved to ωB97M-V's vertical ionisation energy, as is any that lies above that, and the others keep Hartree–Fock's energies, which are often too deep. The rates depend strongly on those levels, so they're rougher than the peak. It's the total over all the ions that a collision gives, but leaves out excitation followed by autoionisation. Orbitals of like energies are listed together. Atoms beyond Ne have that basis uncontracted, and SBKJC core potentials, after Huo and Kim (Chem. Phys. Lett. 319, 576). Ionisation from those cores is left out.", "on_G₀W₀'s_levels": "The same sum, on ωB97X-D3(BJ)'s orbitals in that basis, with their binding energies from PySCF's G₀W₀ (density-fitted, by analytic continuation), and with no level moved. Each estimates a band of the photoelectron spectrum, without spin–orbit coupling, though beyond about 20 eV a real band often breaks up into satellites. Levels that DFT puts deeper than 40 eV only keep DFT's energies, and are marked so. A level's make-up is Löwdin's, in the free atoms' orbitals. Each spin has levels of its own, which only roughly stand for the ion's multiplets.", "dipole_and_polarisability": "ωB97M-V without its VV10 term, in PySCF, with all electrons in x2c-TZVPPall and diffuse functions. The polarisability is the electronic part alone, from the dipole in small static fields."}, "checks_against_measurements": ["On 13 measured peak cross sections of main-group molecules (etchants, CO2 and halides of Si, Ga, Ge and Sn), BEB on Hartree–Fock's levels is off by a mean of 1.54 Å² (20.6%), and it misses the limits that were set beforehand (20% in values, 50% in their differences, and 85% of those with the right sign). Its mean signed error is -9.8%, and its largest is 3.71 Å². Its differences between related molecules are 38% off, and 10 of the 11 that are clearly not zero have the right sign. On those 13, BEB on G₀W₀'s levels is off by 22.7%, and misses the limits too. On 7 more (alcohols, oxides of nitrogen and C2H2), which are too few to judge, the two are off by 12.5% and 20.6%, or 16.1% and 19.5% with a rough value for SiMe4.", "The rates, and the cross sections away from the peak, aren't checked.", "On 240 measured photoelectron bands up to 20 eV, of 50 small closed-shell molecules with no metal (matched in order), G₀W₀ is off by a mean of 0.24 eV (1.6%) and at most 1.0 eV, which passes the limit of 3% that was set beforehand. On 58 measured first bands of closed shells, many with heavy atoms, G₀W₀ is off by a mean of 0.15 eV (1.3%) and at most 0.5 eV, which passes the limit of 3% that was set beforehand. Radicals' aren't checked.", "On 16 measured polarisabilities (of hydrides, halides, three metallocenes and OsO4), ωB97M-V is off by a mean of 0.31 Å³ (3.6%), which passes the limit of 6% that was set beforehand, as do its trends. It had no case like this one, so this counts as unchecked."], "vertical_ionisation_energy_eV": {"ωB97M-V": 7.58, "PBE0-D3(BJ)": 7.57, "r²SCAN-D4": 7.64, "B2GP-PLYP-D3(BJ)": 7.55, "CCSD(T)": 7.54}, "Hartree–Fock_orbitals_[binding_eV,kinetic_eV,electrons]": [[8.0, 19.4, 1, "moved to the ionisation energy"], [8.9, 40.0, 2], [10.9, 30.5, 1], [11.7, 34.4, 1], [13.1, 26.9, 1], [13.6, 34.1, 2], [14.0, 22.4, 1], [14.3, 27.4, 2], [15.9, 34.1, 2], [16.4, 26.2, 2], [17.0, 27.9, 2], [22.0, 42.2, 2], [25.5, 38.6, 2], [27.7, 120.5, 10], [31.8, 48.9, 2], [97.1, 89.6, 6], [144.4, 59.7, 2], [305.7, 436.0, 4], [422.3, 601.9, 2]], "BEB_cross_section_Å²": {"8 eV": 0.0709, "10 eV": 0.592, "12 eV": 1.28, "15 eV": 2.54, "20 eV": 5.12, "30 eV": 8.72, "50 eV": 11.8, "70 eV": 12.5, "100 eV": 12.2, "200 eV": 9.8, "500 eV": 5.89, "1000 eV": 3.62}, "its_peak": {"eV": 74, "Å²": 12.5}, "BEB_rate_coefficient_for_Maxwellian_electrons_m³_per_s": {"kT = 2 eV": {"value": 7e-16, "with_the_methods'_highest_and_lowest_ionisation_energies": [6.8e-16, 7.1e-16]}, "kT = 3 eV": {"value": 4e-15, "with_the_methods'_highest_and_lowest_ionisation_energies": [4e-15, 4.1e-15]}, "kT = 5 eV": {"value": 2.1e-14, "with_the_methods'_highest_and_lowest_ionisation_energies": [2.1e-14, 2.1e-14]}, "kT = 10 eV": {"value": 9.3e-14, "with_the_methods'_highest_and_lowest_ionisation_energies": [9.3e-14, 9.4e-14]}}, "on_G₀W₀'s_levels": {"G₀W₀_levels_[binding_eV,kinetic_eV,electrons,make-up]": [[7.8, 21.9, 1, "43% In 5p, 28% In 5s"], [8.0, 40.7, 2, "70% N 2p"], [10.3, 34.7, 1, "35% H 1s, 31% N 2p"], [10.9, 36.4, 1, "35% H 1s, 33% N 2p"], [12.8, 28.9, 1, "32% H 1s, 30% C 2p"], [12.8, 30.4, 1, "40% C 2p, 34% H 1s"], [12.9, 34.4, 1, "52% C 2p, 32% H 1s"], [13.2, 23.1, 1, "37% H 1s, 36% In 5s"], [13.6, 28.1, 2, "59% C 2p, 38% H 1s"], [14.8, 35.5, 2, "48% C 2p, 28% N 2p"], [15.2, 26.6, 2, "53% C 2p, 26% H 1s"], [15.8, 28.3, 2, "40% C 2p, 23% N 2p"], [19.7, 44.1, 2, "30% H 1s, 22% C 2p"], [22.6, 43.3, 2, "46% C 2s, 31% H 1s"], [24.2, 118.1, 10, "97% In 4d"], [27.1, 49.1, 2, "43% N 2s, 25% C 2s"], [84.8, 89.9, 6, "100% In 4p", "DFT's"], [128.0, 60.5, 2, "99% In 4s", "DFT's"], [279.8, 435.5, 4, "99% C 1s", "DFT's"], [391.4, 601.4, 2, "100% N 1s", "DFT's"]], "BEB_cross_section_Å²": {"8 eV": 0.0369, "10 eV": 0.725, "12 eV": 1.52, "15 eV": 3.01, "20 eV": 5.96, "30 eV": 10.0, "50 eV": 13.4, "70 eV": 14.0, "100 eV": 13.6, "200 eV": 10.9, "500 eV": 6.5, "1000 eV": 3.99}, "its_peak": {"eV": 72, "Å²": 14.0}, "BEB_rate_coefficient_for_Maxwellian_electrons_m³_per_s": {"kT = 2 eV": 8.3e-16, "kT = 3 eV": 4.8e-15, "kT = 5 eV": 2.4e-14, "kT = 10 eV": 1.1e-13}, "agreement": "Its first level, at 7.75 eV, is 2% above ωB97M-V's vertical ionisation energy without its spin–orbit shift. Its peak is 12% above that on Hartree–Fock's levels, and its rate at kT = 3 eV is 19% above theirs."}, "in_ωB97M-V": {"dipole_moment_D": 0.45, "mean_polarisability_Å³": 12.3}, "atoms_in_ωB97X-D3(BJ)_Å": "In 0.000 0.000 0.000; H -0.171 0.920 -1.485; C 2.263 -1.426 1.549; N 1.877 -0.654 0.390; C 2.988 -0.382 -0.497; H 3.027 -0.906 2.148; H 1.402 -1.610 2.196; H 2.684 -2.403 1.265; H 2.661 0.205 -1.360; H 3.440 -1.311 -0.877; H 3.784 0.184 0.010", "run_times": ["ωB97X-D3(BJ) relaxations of a neutral species, with its vibrations, and its single points in four functionals and with spin–orbit coupling, and its ions at that structure, its Hartree–Fock orbitals and its dipole in small fields, in PySCF (11 atoms): 792 s on 4 vCPUs (Intel Xeon).", "ωB97X-D3(BJ) single points of a neutral and its cation, with the neutral's Hartree–Fock orbitals and G0W0 levels, in PySCF (11 atoms): 86 s on 4 vCPUs (AMD EPYC)."]}